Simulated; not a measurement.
{"formula": "Mg3WO6", "space_group": "R-3", "property": "quasiparticle band gap", "method": {"name": "G₀W₀ from r²SCAN, without phonons or spin–orbit coupling, but for the values that name the coupling", "program": "dft", "known_error": "In our tests on 47 oxides of early transition metals, G₀W₀ from r²SCAN was nearly always too wide: by 0.3 eV on average against ten band gaps, and by 1.2 against 37 edges of absorption. With Ti, V or Cr that is probably partly because our basis is incomplete."}, "notes": ["For the gap with spin–orbit coupling, each band edge is moved as the coupling moves it in r²SCAN.", "Excitons absorb light below this gap: by some tens of meV in a covalent semiconductor, by up to several tenths of an eV in an oxide, and by 1 to 4 eV where molecular ions or separate groups, such as NO₂⁻ or VO₄³⁻, hold them.", "The DFT code gives the quasiparticle levels, and our own scripts extrapolate them in plane waves and k-points and interpolate them onto a denser mesh of k-points.", "Coordinates of k are in the reciprocal axes of the conventional cell."], "structure": {"cell": {"a": 8.619, "c": 10.155}, "sites": [["Mg", "18f", 0.0423, 0.2698, 0.2075], ["W", "3a", 0, 0, 0], ["W", "3b", 0, 0, 0.5], ["O", "18f", 0.0211, 0.1862, 0.8859], ["O", "18f", 0.0248, 0.1979, 0.3974]], "relaxed_in": "r²SCAN", "starting_structure": "a calculated one from the Alexandria database"}, "values": {"band_gap_eV": 5.63, "gap_type": "indirect", "valence_top_at": "zone-boundary point k = (0, 1, 0.5)", "conduction_bottom_at": "zone-boundary point k = (0.5, 0.5, 0)", "least_direct_gap_eV": 5.7, "least_direct_gap_at": "near k = (0, 0, 1.1)", "numerical_error_eV": 0.07, "quasiparticle_weight_at_valence_top": 0.76, "quasiparticle_weight_at_conduction_bottom": 0.8, "gap_between_the_same_states_in_r²SCAN_eV": 3.76, "gap_between_the_same_states_with_bare_exchange_eV": 14.2, "band_gap_with_spin_orbit_eV": 5.52, "least_direct_gap_with_spin_orbit_eV": 5.65}, "ground_state": {"method": "r²SCAN", "program": "dft", "energy_above_hull_meV_per_atom": 33, "band_gap_eV": 3.76, "band_gap_with_spin_orbit_eV": 3.66, "magnetic_order": "none"}, "notes_on_the_results": {"notes": ["On 32 k-points, with the screening and the empty bands cut off at 100 eV, G₀W₀'s gap is an unconverged 5.45 eV. Extrapolating the mesh, from 16 and 32 points, changes that by 0.00 eV. Extrapolating the basis, by runs with harder PAW files and cutoffs of up to 260 eV on a coarser mesh, and by a remainder that is fitted to higher cutoffs in small cells, changes it by +0.18 eV. The numerical error is about ±0.07 eV, mostly from the basis."]}, "run_times": {"this_property": ["G₀W₀@r²SCAN quasiparticle energies with their ground state, 4 runs (20 atoms): from 10 s (4 k-points, 574 bands, 100 eV screening cutoff) to 41 s (4 k-points, 1,142 bands, 165 eV screening cutoff) on 4 vCPUs (AMD EPYC), summing to 1.8 min.", "G₀W₀@r²SCAN quasiparticle energies with their ground state, 2 runs (20 atoms): 25 s (32 k-points, 574 bands, 100 eV screening cutoff) and 40 s (4 k-points, 2,167 bands, 260 eV screening cutoff) on 16 vCPUs (AMD EPYC).", "r²SCAN single point with band energies, 2 runs (20 atoms, 54 k-points): 7 s (bands at 1 k-point) and 9 s (bands at 6 k-points) on 4 vCPUs (AMD EPYC).", "r²SCAN+SOC single point with band energies (20 atoms, 54 k-points, with a search for the band edges over many further k-points): 13 s on 16 vCPUs (AMD EPYC).", "Together these used 29 vCPU-minutes."]}}